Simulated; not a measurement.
{"formula": "NaLaCoWO6", "space_group": "P2_1", "property": "electronic permittivity and Born charges", "method": {"name": "HSE06 perturbation theory, with the ions held, on the structure from r²SCAN+U (U = 2.3 eV on Co and 3 eV on W), in its magnetic order", "program": "dft", "known_error": "In our tests of HSE06 on 15 magnetic insulators, beside four in which it gave no value or didn't finish, the electronic permittivity was typically 6% from the measured one, and no crystal's mean error was much over 10%, except in two compounds of Eu, whose values were 20 and 51% too high."}, "notes": ["The indices and the reflectance, at normal incidence, hold well below the gap and above the vibrations, and the polarisability is by Clausius and Mossotti's relation. A single permittivity is a mean over directions, and the single index and the reflectance follow from the mean electronic permittivity. The principal indices are listed lowest first, and the birefringence is their spread.", "Tensors have x along a and y in the plane of a and b, and a Born tensor is that of the atom at its site's listed position, with a row for each direction of the field. An element's sites are numbered in the structure's order.", "The structure's stability wasn't tested in HSE06.", "The values leave out spin–orbit coupling.", "The remaining notes are on the crystal's structure and ground state.", "In our tests on oxides, the gap in r²SCAN with a U missed measured ones by 0.5 eV on average, and was about as often too wide as too narrow.", "r²SCAN+U can choose the wrong magnetic order, or give one to a crystal that really has none.", "With a U, an order of the d orbitals can distort a crystal far more than it really does."], "structure": {"cell": {"a": 5.524, "b": 5.552, "c": 7.9, "beta": 90.35}, "sites": [["Na", "2a", 0.2409, 0, 0.4995], ["La", "2a", 0.2542, 0.9418, 0.9987], ["Co", "2a", 0.2514, 0.4725, 0.2544], ["W", "2a", 0.248, 0.4732, 0.7297], ["O", "2a", 0.0215, 0.7696, 0.2785], ["O", "2a", 0.0544, 0.751, 0.7161], ["O", "2a", 0.1752, 0.4874, 0.992], ["O", "2a", 0.3303, 0.4512, 0.5088], ["O", "2a", 0.4612, 0.2099, 0.7995], ["O", "2a", 0.4833, 0.1851, 0.202]], "relaxed_in": "r²SCAN+U (U = 2.3 eV on Co and 3 eV on W)", "starting_structure": "a calculated one from the Open Quantum Materials Database"}, "values": {"electronic_permittivity": 4.39, "refractive_index": 2.1, "principal_refractive_indices": [2.057, 2.115, 2.116], "birefringence": 0.059, "reflectance_below_the_gap": 0.125, "electronic_polarisability_Å3_per_formula_unit": 15.3, "electronic_permittivity_tensor": [[4.47, 0, -0.01], [0, 4.48, 0], [-0.01, 0, 4.23]], "born_charges_e": [{"site": "Na", "mean": 1.18, "tensor": [[1.14, 0.01, 0.11], [0.04, 1.13, -0.01], [-0.05, 0.06, 1.27]]}, {"site": "La", "mean": 4.12, "tensor": [[4.51, 0.29, 0], [0.24, 4.27, 0.14], [-0.07, 0.1, 3.59]]}, {"site": "Co", "mean": 2.66, "tensor": [[2.6, -0.17, -0.24], [0.11, 2.7, 0.04], [0.18, -0.02, 2.69]]}, {"site": "W", "mean": 6.91, "tensor": [[7.08, -0.16, 0.11], [-0.03, 7.14, 0.05], [-0.23, 0.06, 6.5]]}, {"site": "O1", "mean": -2.36, "tensor": [[-3.08, 1.2, 0.17], [1.43, -2.55, 0], [0, 0.06, -1.45]]}, {"site": "O2", "mean": -2.39, "tensor": [[-2.36, 1.19, -0.03], [1.3, -3.29, -0.15], [-0.21, 0, -1.52]]}, {"site": "O3", "mean": -2.61, "tensor": [[-2.56, -0.15, 0.44], [-0.22, -2.21, -0.07], [0.34, -0.05, -3.05]]}, {"site": "O4", "mean": -2.24, "tensor": [[-1.26, 0.08, 0.46], [0.01, -1.17, -0.17], [0.71, -0.17, -4.29]]}, {"site": "O5", "mean": -2.64, "tensor": [[-2.83, 0.97, -0.43], [0.89, -3.23, 0.77], [-0.25, 0.49, -1.86]]}, {"site": "O6", "mean": -2.63, "tensor": [[-3.24, 0.89, -0.6], [0.8, -2.78, 0.3], [-0.43, 0.07, -1.88]]}]}, "ground_state": {"method": "r²SCAN+U", "program": "dft", "energy_above_hull_meV_per_atom": 0, "magnetic_order": "antiferromagnetic"}, "notes_on_the_results": {"notes": ["The remaining notes are on the crystal's structure and ground state.", "The crystal's relaxation began in space group P2_1/m with 20 atoms in the primitive cell, and didn't keep that symmetry."]}, "run_times": {"this_property": ["HSE06 single point (40 atoms, 12 k-points, spin-polarised): 22 min on 16 vCPUs (AMD EPYC).", "HSE06 DFPT permittivity and Born charges with their ground state (40 atoms, 12 k-points, further k-points of its own for the field's response, spin-polarised): 10 min on 32 vCPUs (AMD EPYC).", "Together these used 11 vCPU-hours."]}}